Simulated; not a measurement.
{"formula": "B2Cl4", "space_group": "Pbca", "property": "relaxed structure and formation energy", "method": {"name": "r²SCAN+rVV10", "program": "dft", "known_error": "On crystals of molecules or chains in our tests, it missed measured formation enthalpies by 0.07 eV per atom and volumes by 3% on average. Its competing phases and elements may have used any of our builds. Put on one zero, their energies agreed within 0.13 meV per atom in nine of ten, but about one magnetic run in fifty ended in another state."}, "notes": ["A learned potential took the relaxation's first steps, and DFT finished it. No distortion of lower symmetry was looked for, except any that an order of spins or orbitals brings, so the crystal may be unstable against one.", "The hull is built from a list of measured and predicted phases of these elements, in the same method. Most of those were relaxed by a learned potential and then loosely by DFT, which in a few left the potential's cell as it was.", "The cohesive energy is relative to free atoms, and not to free molecules.", "A label such as Cl1 counts that element's sites, in the structure's order.", "The formation energy is relative to α-rhombohedral B and Cl₂ molecules.", "Our list of phases has no other structure of this formula, so none was compared.", "In a crystal of molecules, the gap in r²SCAN+rVV10 was typically 35 to 45% narrower than by G₀W₀ in our tests."], "structure": {"cell": {"a": 6.164, "b": 7.501, "c": 11.866}, "sites": [["B", "8c", 0.1145, 0.0582, 0.0161], ["Cl", "8c", 0.2303, 0.0487, 0.1497], ["Cl", "8c", 0.2406, 0.1887, 0.9118]], "relaxed_in": "r²SCAN+rVV10", "before_relaxation": {"source": "a measured one from the Crystallography Open Database", "space_group": "Pbca", "cell": {"a": 6.281, "b": 7.69, "c": 11.9}, "sites": [["B", "8c", 0.12, 0.059, 0.014], ["Cl", "8c", 0.2268, 0.0507, 0.1475], ["Cl", "8c", 0.2363, 0.181, 0.91]]}}, "values": {"formation_energy_eV_per_atom": -0.935, "energy_above_hull_meV_per_atom": 107, "cohesive_energy_eV_per_atom": 3.91, "band_gap_eV": 3.14, "gap_is_direct": true, "least_direct_gap_eV": 3.14, "density_g_per_cm3": 1.98, "volume_Å3_per_atom": 22.86, "magnetic_order": "none", "dimensions_of_bonding": 0, "is_polar": false, "nearest_neighbours_Å": {"B–B": 1.7, "B–Cl": 1.74}, "neighbours": {"B": "1 B at 1.70 Å and 2 Cl at 1.74 and 1.76 Å", "Cl1": "1 B at 1.74 Å", "Cl2": "1 B at 1.76 Å"}, "lowest_mixture_of_other_formulas": [{"formula": "BCl3", "space_group": "P6_3/m", "share_of_atoms": 0.889, "formation_energy_eV_per_atom": -1.172, "structure_is_from": "the Materials Project"}, {"formula": "B", "share_of_atoms": 0.111}], "energy_above_that_mixture_meV_per_atom": 107}, "measured": ["Measured at an unlisted temperature: a = 6.281 Å, b = 7.690 Å and c = 11.900 Å (Journal of Chemical Physics 23, 1176, 1955; COD 1510986). The relaxed volume is 4.5% smaller. In the measured cell, the relaxed fractional coordinates put every atom within 0.07 Å of its measured place. One B atom's nearest B in the measured crystal lies at 1.79 Å, and in the relaxed one those two lie 1.70 Å apart. Either the calculation or the measurement may be at fault, since published coordinates are often much less sure than the cell."], "notes_on_the_results": {"notes": ["The strongest bonds, judged by their lengths, form separate B₂Cl₄ groups, and the shortest contact between those is B–Cl at 3.11 Å.", "No moments survive from a start with parallel spins.", "The band gap is direct, at Γ."]}, "run_times": {"relaxation_and_ground_state": ["r²SCAN+rVV10 single point (24 atoms, 18 k-points, spin-polarised): 10 s on 16 vCPUs (AMD EPYC).", "r²SCAN+rVV10 relaxation, 2 runs (24 atoms): 10 s (18 k-points, 9 steps) and 13 s (90 k-points, 2 steps) on 16 vCPUs (AMD EPYC).", "r²SCAN+rVV10 single point with band energies (24 atoms, 16 k-points, bands at 58 k-points): 13 s on 16 vCPUs (AMD EPYC).", "r²SCAN+rVV10 single point with band energies (24 atoms, 16 k-points, bands at 4 k-points): 16 s on 4 vCPUs (AMD EPYC).", "Together these used 13 vCPU-minutes."]}}